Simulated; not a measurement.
{"formula": "LaPrH2Cl4", "space_group": "P-6m2", "property": "relaxed structure and formation energy", "method": {"name": "r²SCAN+rVV10", "program": "our DFT code", "known_error": "On layered crystals in our tests, it missed measured formation enthalpies by 0.08 eV per atom and volumes by 1.9% on average. Its competing phases and elements may have used any of our builds. Put on one zero, their energies agreed within 0.13 meV per atom in nine of ten, but about one magnetic run in fifty ended in another state."}, "notes": ["A learned potential took the relaxation's first steps, and DFT finished it. No distortion of lower symmetry was looked for, except any that an order of spins or orbitals brings, so the crystal may be unstable against one.", "The hull is built from a list of measured and predicted phases of these elements, in the same method. Most of those were relaxed by a learned potential and then loosely by DFT, which in a few left the potential's cell as it was.", "The formation energy leaves out zero-point energy, which matters with so much hydrogen.", "A label such as H1 counts that element's sites, in the structure's order.", "Our list of phases has no other structure of this formula, so none was compared.", "Pr is calculated as trivalent, with its 4f electrons held in the core, so their moment and levels are left out. Its PAW file is pslibrary's, regenerated with an added f projector that was set by agreement with VASP.", "Holding 4f in the core leaves false steps in formation energy from one lanthanide to the next. The energy above the hull mostly cancels these steps. A frozen 4f shell overstates the lanthanides' contraction. In our r²SCAN tests against measured cells, insulators' volumes were typically 2% too large with Pr or Nd and 1 to 2% too small with Dy to Tm, against 0.5% too large with Y, La or Lu.", "The gap in r²SCAN+rVV10 is usually too narrow, but the 4f levels that are left out, above all Pr's and Tb's, can really lie inside a wide gap, and make the real one narrower still."], "values": {"formation_energy_eV_per_atom": -2.128, "energy_above_hull_meV_per_atom": 7, "band_gap_eV": 4.54, "gap_is_direct": false, "least_direct_gap_eV": 4.64, "density_g_per_cm3": 3.95, "volume_Å3_per_atom": 22.24, "magnetic_order_without_4f_moments": "none", "dimensions_of_bonding": 2, "is_polar": false, "nearest_neighbours_Å": {"La–H": 2.31, "Pr–H": 2.31, "Pr–Cl": 2.91, "La–Cl": 2.92}, "neighbours": {"La": "3 H at 2.31 Å and 6 Cl at 2.92 Å", "Pr": "3 H at 2.31 Å and 6 Cl at 2.91 Å", "H1": "3 La at 2.31 Å", "H2": "3 Pr at 2.31 Å", "Cl1": "3 Pr at 2.91 Å", "Cl2": "3 La at 2.92 Å"}, "shortest_distances_of_other_pairs_Å": {"La–La": 3.99, "Pr–Pr": 3.99}, "lowest_mixture_of_other_formulas": [{"formula": "LaCl3", "space_group": "P6_3/m", "share_of_atoms": 0.5, "formation_energy_eV_per_atom": -2.871, "structure_is_from": "the Materials Project"}, {"formula": "PrH2Cl", "space_group": "P-3m1", "share_of_atoms": 0.5, "formation_energy_eV_per_atom": -1.398, "structure_is_from": "Alexandria"}], "energy_above_that_mixture_meV_per_atom": 7}, "structure": {"cell": {"a": 3.994, "c": 12.88}, "sites": [["La", "1a", 0, 0, 0], ["Pr", "1b", 0, 0, 0.5], ["H", "1c", "1/3", "2/3", 0], ["H", "1f", "2/3", "1/3", 0.5], ["Cl", "2h", "1/3", "2/3", 0.3623], ["Cl", "2i", "2/3", "1/3", 0.1392]], "relaxed_in": "r²SCAN+rVV10", "before_relaxation": {"source": "a calculated one from the Open Quantum Materials Database", "space_group": "P-6m2", "cell": {"a": 3.994, "c": 13.345}, "sites": [["La", "1a", 0, 0, 0], ["Pr", "1b", 0, 0, 0.5], ["H", "1c", "1/3", "2/3", 0], ["H", "1f", "2/3", "1/3", 0.5], ["Cl", "2h", "1/3", "2/3", 0.3665], ["Cl", "2i", "2/3", "1/3", 0.1338]]}}, "notes_on_the_results": {"notes": ["Through its 3 H and 6 Cl, La shares faces with 6 La. Through its 3 H and 6 Cl, Pr shares faces with 6 Pr.", "The strongest bonds, judged by their lengths, form layers, and the shortest contact between those is Cl–Cl at 3.68 Å.", "The formation energy is relative to double hcp La, double hcp Pr, H₂ molecules and Cl₂ molecules.", "No moments survive from a start with parallel spins.", "The band gap is indirect, from Γ to K. The least direct gap lies at Γ."]}, "run_times": {"relaxation_and_ground_state": ["The learned potential PET-OMat, first guess at the structure, which DFT may not use (8 atoms): 7 s on 4 vCPUs (AMD EPYC).", "Our DFT code, r²SCAN+rVV10 single point (8 atoms, 72 k-points, spin-polarised): 18 s on 4 vCPUs (Intel Xeon).", "Our DFT code, r²SCAN+rVV10 relaxation, 2 runs (8 atoms, 72 k-points): 9 s (2 steps) and 28 s (7 steps) on 4 vCPUs (Intel Xeon).", "Our DFT code, r²SCAN+rVV10 relaxation (8 atoms, 300 k-points, 2 steps): 6 s on 16 vCPUs (Intel Xeon).", "Our DFT code, r²SCAN+rVV10 single point with band energies, 3 runs (8 atoms, 72 k-points): from 10 s (bands at 12 k-points) to 15 s (bands at 64 k-points) on 4 vCPUs (Intel Xeon), summing to 35 s.", "Together these used 8.1 vCPU-minutes."]}}